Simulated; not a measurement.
{"subject": "A step of wet etching: the Si–O bond of SiH₃–OH, attacked in water by HF, with 3 further water molecules", "context": "The molecule can be a dissolved product of etching. The etchant is met in dilute HF. Clusters and etchants are crossed systematically, so this needn't be a workable etch, and one step's rate isn't a film's etch rate.", "cluster_smiles": "[SiH3:1][OH:2]", "etchant_smiles": "[FH:3]", "numbered_atoms": "1 is the centre, 2 leaves it, and 3 or an atom like it attacks. Protons on N, O, S and halogens are free to move, so the names are of the starting forms.", "total_charge": 0, "method": {"search": "A learned potential (OrbMol-v2), with a correction for the solvent that we fitted to DFT, searched at random for the complexes, intermediates and saddles, with protons passing directly or by way of the other molecules. It kept only paths on which the named etchant breaks the named bond, though a water may bind the centre too, and which leave the cluster's other bonds whole. So an attack by another of the molecules, on another bond or on a capping group may be faster. Most of that search ran on a quicker network that we taught to copy the potential, which then refined the lowest. All structures are closed shells, so no path by way of radicals, or of the solid's own electrons and holes, was searched.", "structures_and_vibrations": "B3LYP-D4 in PySCF, in a C-PCM continuum of water with SMD's radii (but at least 2 Å for metals), then converged the lowest candidates, followed each saddle downhill to both its ends by relaxations in short steps, and gave the vibrations, by differences of its forces. Its basis is def2-SVP on H to F, and def2-TZVP on heavier atoms without the main groups' f functions, with diffuse functions on N, chalcogens and halogens. Every structure, vibration and energy here is from DFT or beyond. ", "energies": "Final energies are single points by PySCF, in the def2-TZVPD basis with density fitting, in SMD's continuum of water at 25 °C, with SMD18's radii for Br and I and at least 2 Å for each metal. Elements past Kr have def2's scalar-relativistic core potentials, and there is no other relativity, no spin–orbit coupling and no counterpoise correction. The second continuum is C-PCM, with 1.2 times the van der Waals radii (1.32 Å for H, and at least 2.4 Å for metals) and no surface tensions. The values in a vacuum are on the same structures. There most ions with two or more negative charges don't bind their last electrons, which only the basis holds in. CCSD(T) is a composite estimate of its basis limit in a vacuum, with ωB97M-V's solvation energy added: Hartree–Fock in quadruple zeta, MP2's correlation extrapolated from triple and quadruple zeta (both by PySCF), and Psi4's DLPNO-CCSD(T) less its local MP2 in triple zeta, with its normal cut-offs, but for a tight one on pairs and looser ones on triples. The bases are jun-cc-pV(n+d)Z for H, B to F and Al to Cl, cc-pwCVnZ for the d block, and aug-cc-pwCVnZ less its highest diffuse shell for the heavier p block, with core potentials from Cu on. The d block's outer cores and the heavier p block's d shells are correlated, and other cores are frozen. On 14 small reactions of ours, the local approximation was 0.014 eV (0.6% of their mean size) from canonical CCSD(T) on average, and at most 0.04 eV (3%), and bound every complex a little too weakly.", "charges_and_bond_orders": "Charges, Wiberg's bond orders (both in intrinsic atomic orbitals) and frontier levels are ωB97M-V's in SMD. Atoms are numbered by their lines in that point's own structure, and angles are in degrees.", "free_energies": "A free energy adds to each method's energy the zero-point and thermal terms of a rigid rotor and harmonic oscillator, with Grimme's free-rotor entropy for soft modes, at 1 mol/L. Each state is the lowest arrangement that was found for it, with no symmetry number or entropy of conformers, so values are for one bond. Changes of conformer and of hydrogen bonds, the moves of protons away from an intermediate's centre or within the reactants' and products' complexes, and a metal's uptake of water are all taken to be fast.", "barriers_and_rates": "The barrier is the largest rise in free energy along the path, from the separate reactants, their complex, or any intermediate that is reached before that rise's top. B3LYP-D4, with estimated thermal terms, judges which minima off the path are so reached. But where such a minimum seemed deep enough to raise the barrier, and its way in lay within about 30 kJ/mol of that top, ωB97M-V at 25 °C settles it for all methods. Every method's barrier is along the path that is lowest by ωB97M-V, which needn't be its own lowest. Rates are Eyring's, with no tunnelling or recrossing. The continuum is that of pure water at 25 °C at every temperature, which is a rough stand-in for a hot or concentrated bath, and its own entropy is counted in the energy. Bringing molecules together costs a gas's entropy here, so a barrier from the separate reactants probably grows too fast with temperature, by roughly 15 kJ/mol in 100 K, and these rates give no reliable activation energy."}, "known_errors": "These calculations missed their check against measurements, in every method. On 31 measured rates of molecules in water, ωB97M-V's barriers are 13 kJ/mol (17%) off on average, which is over a hundredfold in rate. It orders 49 of 53 clearly different pairs of molecules' rates rightly, but its differences are about as far off as the measured ones are large. Against 19 etch rates of Si, Ge and their compounds, each taken as one site's barrier, it's 27 kJ/mol (30%) off, and orders only 16 of 21 clear pairs rightly, so it doesn't predict selectivities. Its 22 activation energies are 30 kJ/mol (51%) too low on average. No molecule tested an oxidation, fluoride's attack on Si, or any bond of Si or Ge but Si–O, and nothing tested HfO₂, ZrO₂, a low-k film or any III–V compound but AlN. For Si–O bonds, ωB97M-V's barriers are 13 kJ/mol (19%) too high on average for four methylsiloxanes with H₃O⁺ and OH⁻, but 30 (30%) too low against six etch rates of silica. In our own tests, three new searches in place of the one, with an earlier and less thorough way of following them up, moved 102 barriers by 4 kJ/mol (6%) on average, 13 of them by over 10, and by at most 26. Converging and vibrating the structures again in a triple-zeta basis on every atom moved 21 smaller cases' barriers by 1.2 kJ/mol (1.4%) on average, and by at most 4. The forces leave out the grid's response. Adding it, on a finer grid, moved 34 structures' free energies by 0.3 kJ/mol on average (0.4% of a typical barrier), and by at most 3.", "separate_reactants": {"about": "The zero of every level is the cluster alone at 1 mol/L, and the etchant together with its waters at 1 mol/L, each in the continuum.", "cluster": {"centre": "Si2", "centre's_charge": 1.05, "centre's_neighbours": [{"atoms": "Si2–O1", "group": "OH, which leaves", "length_ang": 1.662, "bond_order": 0.75, "charge": -0.92, "hydrogen_bonds_accepted": 0}, {"atoms": "Si2–H4", "group": "H", "length_ang": 1.485, "bond_order": 0.91, "charge": -0.19, "angle_from_the_leaving_atom": 111}, {"atoms": "Si2–H5", "group": "H", "length_ang": 1.485, "bond_order": 0.91, "charge": -0.19, "angle_from_the_leaving_atom": 111}, {"atoms": "Si2–H6", "group": "H", "length_ang": 1.479, "bond_order": 0.93, "charge": -0.17, "angle_from_the_leaving_atom": 105}], "highest_filled_eV": -11.033, "lowest_empty_eV": 0.998}, "etchant_with_its_waters": {"molecules": "HF + 3 H₂O", "highest_filled_eV": -11.694}}, "mechanism": "associative: the centre takes a new group, and the bond breaks afterwards", "lowest_path_found": [{"point": "the reactants' complex", "molecules": "SiH₄O + HF + 3 H₂O", "free_energy_at_25_C_kJ_per_mol": {"ωB97M-V": 18.4, "PBE0-D3(BJ)": 13.2, "r²SCAN-D4": 13.8, "LC-ωPBE-D3(BJ)": 17.7, "CCSD(T)": 19.1, "ωB97M-V in C-PCM": 15.2}, "energy_without_thermal_terms_by_ωB97M-V_kJ_per_mol": -22.0, "centre": "Si1", "centre's_charge": 1.04, "centre's_neighbours": [{"atoms": "Si1–O2", "group": "OH, which leaves", "length_ang": 1.655, "bond_order": 0.76, "charge": -0.91, "hydrogen_bonds_accepted": 1}, {"atoms": "Si1–H7", "group": "H", "length_ang": 1.481, "bond_order": 0.93, "charge": -0.17, "angle_from_the_leaving_atom": 106}, {"atoms": "Si1–H8", "group": "H", "length_ang": 1.485, "bond_order": 0.91, "charge": -0.19, "angle_from_the_leaving_atom": 111}, {"atoms": "Si1–H9", "group": "H", "length_ang": 1.485, "bond_order": 0.9, "charge": -0.19, "angle_from_the_leaving_atom": 111}], "imaginary_modes_counted_as_real_per_cm": ["32i", "17i"]}, {"point": "saddle 1", "what": "Between the two ends of its descents, Si1–F3 forms, H11 moves from F3 to O5 and H15 moves from O5 to O4.", "unstable_mode_per_cm": "557i", "that_mode_mostly_changes": ["O4–H15", "O5–H15"], "free_energy_at_25_C_kJ_per_mol": {"ωB97M-V": 52.7, "PBE0-D3(BJ)": 50.1, "r²SCAN-D4": 44.1, "LC-ωPBE-D3(BJ)": 51.0, "CCSD(T)": 66.2, "ωB97M-V in C-PCM": 59.6}, "energy_without_thermal_terms_by_ωB97M-V_kJ_per_mol": 3.5, "note": "By ωB97M-V, with the thermal terms, it lies under a neighbouring minimum, and so is no barrier from that side.", "centre": "Si1", "centre's_charge": 1.04, "centre's_neighbours": [{"atoms": "Si1–O2", "group": "OH, which leaves", "length_ang": 1.784, "bond_order": 0.54, "charge": -0.93, "hydrogen_bonds_accepted": 1}, {"atoms": "Si1–F3", "group": "F", "length_ang": 1.919, "bond_order": 0.32, "charge": -0.66, "hydrogen_bonds_accepted": 1, "angle_from_the_leaving_atom": 173}, {"atoms": "Si1–H7", "group": "H", "length_ang": 1.485, "bond_order": 0.9, "charge": -0.2, "angle_from_the_leaving_atom": 98}, {"atoms": "Si1–H8", "group": "H", "length_ang": 1.488, "bond_order": 0.89, "charge": -0.22, "angle_from_the_leaving_atom": 95}, {"atoms": "Si1–H9", "group": "H", "length_ang": 1.483, "bond_order": 0.9, "charge": -0.21, "angle_from_the_leaving_atom": 90}], "other_changing_bonds": [{"atoms": "F3–H11", "length_ang": 1.506, "bond_order": 0.16}, {"atoms": "O4–H15", "length_ang": 1.216, "bond_order": 0.41}, {"atoms": "O5–H15", "length_ang": 1.204, "bond_order": 0.42}]}, {"point": "intermediate 1", "what": "an adduct", "molecules": "SiH₄OF⁻ + H₃O⁺ + 2 H₂O", "free_energy_at_25_C_kJ_per_mol": {"ωB97M-V": 55.7, "PBE0-D3(BJ)": 50.6, "r²SCAN-D4": 45.6, "LC-ωPBE-D3(BJ)": 54.1, "CCSD(T)": 66.0, "ωB97M-V in C-PCM": 61.9}, "energy_without_thermal_terms_by_ωB97M-V_kJ_per_mol": 1.1, "centre": "Si1", "centre's_charge": 1.07, "centre's_neighbours": [{"atoms": "Si1–O2", "group": "OH, which leaves", "length_ang": 1.87, "bond_order": 0.46, "charge": -0.85, "hydrogen_bonds_accepted": 2}, {"atoms": "Si1–F3", "group": "F", "length_ang": 1.77, "bond_order": 0.42, "charge": -0.7, "hydrogen_bonds_accepted": 0, "angle_from_the_leaving_atom": 177}, {"atoms": "Si1–H7", "group": "H", "length_ang": 1.491, "bond_order": 0.89, "charge": -0.23, "angle_from_the_leaving_atom": 91}, {"atoms": "Si1–H8", "group": "H", "length_ang": 1.488, "bond_order": 0.89, "charge": -0.23, "angle_from_the_leaving_atom": 87}, {"atoms": "Si1–H9", "group": "H", "length_ang": 1.491, "bond_order": 0.89, "charge": -0.23, "angle_from_the_leaving_atom": 91}]}, {"point": "saddle 2", "what": "Between the two ends of its descents, H10 moves from O6 to O2 and H13 moves from O5 to O6.", "unstable_mode_per_cm": "356i", "that_mode_mostly_changes": ["O6–H13", "O5–H13"], "free_energy_at_25_C_kJ_per_mol": {"ωB97M-V": 53.2, "PBE0-D3(BJ)": 47.2, "r²SCAN-D4": 41.8, "LC-ωPBE-D3(BJ)": 50.7, "CCSD(T)": 64.1, "ωB97M-V in C-PCM": 58.9}, "energy_without_thermal_terms_by_ωB97M-V_kJ_per_mol": 2.0, "note": "By ωB97M-V, with the thermal terms, it lies under a neighbouring minimum, and so is no barrier from that side.", "centre": "Si1", "centre's_charge": 1.07, "centre's_neighbours": [{"atoms": "Si1–O2", "group": "OH, which leaves", "length_ang": 1.877, "bond_order": 0.45, "charge": -0.85, "hydrogen_bonds_accepted": 2}, {"atoms": "Si1–F3", "group": "F", "length_ang": 1.767, "bond_order": 0.42, "charge": -0.7, "hydrogen_bonds_accepted": 0, "angle_from_the_leaving_atom": 177}, {"atoms": "Si1–H7", "group": "H", "length_ang": 1.49, "bond_order": 0.89, "charge": -0.23, "angle_from_the_leaving_atom": 90}, {"atoms": "Si1–H8", "group": "H", "length_ang": 1.488, "bond_order": 0.89, "charge": -0.22, "angle_from_the_leaving_atom": 86}, {"atoms": "Si1–H9", "group": "H", "length_ang": 1.49, "bond_order": 0.89, "charge": -0.23, "angle_from_the_leaving_atom": 91}], "other_changing_bonds": [{"atoms": "O2–H10", "length_ang": 1.549, "bond_order": 0.19}, {"atoms": "O5–H13", "length_ang": 1.143, "bond_order": 0.49}, {"atoms": "O6–H10", "length_ang": 1.029, "bond_order": 0.66}, {"atoms": "O6–H13", "length_ang": 1.292, "bond_order": 0.35}]}, {"point": "intermediate 2", "what": "an adduct", "molecules": "SiH₅OF + 3 H₂O", "free_energy_at_25_C_kJ_per_mol": {"ωB97M-V": 5.0, "PBE0-D3(BJ)": 9.2, "r²SCAN-D4": 9.2, "LC-ωPBE-D3(BJ)": 9.6, "CCSD(T)": 6.2, "ωB97M-V in C-PCM": 3.2}, "energy_without_thermal_terms_by_ωB97M-V_kJ_per_mol": -42.4, "centre": "Si1", "centre's_charge": 1.07, "centre's_neighbours": [{"atoms": "Si1–O2", "group": "OH₂, which leaves", "length_ang": 2.367, "bond_order": 0.19, "charge": -0.72, "hydrogen_bonds_accepted": 1}, {"atoms": "Si1–F3", "group": "F", "length_ang": 1.671, "bond_order": 0.53, "charge": -0.64, "hydrogen_bonds_accepted": 0, "angle_from_the_leaving_atom": 178}, {"atoms": "Si1–H7", "group": "H", "length_ang": 1.475, "bond_order": 0.92, "charge": -0.18, "angle_from_the_leaving_atom": 81}, {"atoms": "Si1–H8", "group": "H", "length_ang": 1.474, "bond_order": 0.92, "charge": -0.18, "angle_from_the_leaving_atom": 78}, {"atoms": "Si1–H9", "group": "H", "length_ang": 1.474, "bond_order": 0.92, "charge": -0.18, "angle_from_the_leaving_atom": 79}], "imaginary_modes_counted_as_real_per_cm": ["4i"]}, {"point": "held point 1", "what": "No lower saddle was found for this part, in which Si1–O2 breaks. In its place this is the structure relaxed with Si1–O2 held apart, from which DFT falls to the bonded side when it's let go.", "force_left_on_that_bond_eV_per_ang": 0.06, "free_energy_at_25_C_kJ_per_mol": {"ωB97M-V": 10.4, "PBE0-D3(BJ)": 13.7, "r²SCAN-D4": 13.7, "LC-ωPBE-D3(BJ)": 13.6, "CCSD(T)": 8.8, "ωB97M-V in C-PCM": 10.7}, "energy_without_thermal_terms_by_ωB97M-V_kJ_per_mol": -31.8, "note": "By ωB97M-V, with the thermal terms, it lies under a neighbouring minimum, and so is no barrier from that side.", "centre": "Si1", "centre's_charge": 1.1, "centre's_neighbours": [{"atoms": "Si1–O2", "group": "OH₂, which leaves", "length_ang": 3.368, "bond_order": 0, "charge": -0.79, "hydrogen_bonds_accepted": 1}, {"atoms": "Si1–F3", "group": "F", "length_ang": 1.635, "bond_order": 0.6, "charge": -0.6, "hydrogen_bonds_accepted": 0, "angle_from_the_leaving_atom": 179}, {"atoms": "Si1–H7", "group": "H", "length_ang": 1.476, "bond_order": 0.92, "charge": -0.17, "angle_from_the_leaving_atom": 72}, {"atoms": "Si1–H8", "group": "H", "length_ang": 1.476, "bond_order": 0.92, "charge": -0.17, "angle_from_the_leaving_atom": 75}, {"atoms": "Si1–H9", "group": "H", "length_ang": 1.476, "bond_order": 0.92, "charge": -0.17, "angle_from_the_leaving_atom": 73}]}, {"point": "the products' complex", "molecules": "SiH₃F + 4 H₂O", "free_energy_at_25_C_kJ_per_mol": {"ωB97M-V": 11.0, "PBE0-D3(BJ)": 13.6, "r²SCAN-D4": 13.6, "LC-ωPBE-D3(BJ)": 15.1, "CCSD(T)": 8.8, "ωB97M-V in C-PCM": 14.2}, "energy_without_thermal_terms_by_ωB97M-V_kJ_per_mol": -32.3, "centre": "Si1", "centre's_charge": 1.1, "centre's_neighbours": [{"atoms": "Si1–O2", "group": "OH₂, which leaves", "length_ang": 4.08, "bond_order": 0, "charge": -0.79, "hydrogen_bonds_accepted": 1}, {"atoms": "Si1–F3", "group": "F", "length_ang": 1.637, "bond_order": 0.6, "charge": -0.59, "hydrogen_bonds_accepted": 1}, {"atoms": "Si1–H7", "group": "H", "length_ang": 1.476, "bond_order": 0.92, "charge": -0.17}, {"atoms": "Si1–H8", "group": "H", "length_ang": 1.477, "bond_order": 0.93, "charge": -0.16}, {"atoms": "Si1–H9", "group": "H", "length_ang": 1.476, "bond_order": 0.92, "charge": -0.17}]}], "barrier": {"at_25_C_kJ_per_mol": {"ωB97M-V": 55.7, "PBE0-D3(BJ)": 50.6, "r²SCAN-D4": 45.6, "LC-ωPBE-D3(BJ)": 54.1, "CCSD(T)": 66.2, "ωB97M-V in C-PCM": 61.9}, "range_over_the_methods_kJ_per_mol": 20.6, "that_range_as_percent_of_ωB97M-V's_barrier": 37, "by_ωB97M-V_it_runs": "from the separate reactants to intermediate 1", "its_parts_by_ωB97M-V_kJ_per_mol": {"energy_in_a_vacuum": 73.4, "the_continuum": -72.4, "zero_point_energy": 10.2, "thermal_enthalpy": -2.0, "minus_T_times_entropy": 46.4}, "the_same_rise_by_the_structures'_B3LYP-D4_kJ_per_mol": 57.7}, "rates": [{"celsius": 25, "barrier_by_ωB97M-V_kJ_per_mol": 55.7, "log10_of_the_rate_per_second_with_1_mol_per_L_of_etchant": {"ωB97M-V": 3.0, "PBE0-D3(BJ)": 3.9, "r²SCAN-D4": 4.8, "LC-ωPBE-D3(BJ)": 3.3, "CCSD(T)": 1.2, "ωB97M-V in C-PCM": 1.9}, "log10_of_the_dilute_rate_constant_from_the_separate_reactants_by_ωB97M-V_L_per_mol_s": 3.0}, {"celsius": 80, "barrier_by_ωB97M-V_kJ_per_mol": 64.8, "log10_of_the_rate_per_second_with_1_mol_per_L_of_etchant": {"ωB97M-V": 3.3, "PBE0-D3(BJ)": 4.0, "r²SCAN-D4": 4.8, "LC-ωPBE-D3(BJ)": 3.5, "CCSD(T)": 1.7, "ωB97M-V in C-PCM": 2.4}}], "net_reaction": {"about": "That bond's reaction with the neutral reagent, between separate molecules in the continuum with no explicit water, each at 1 mol/L but for water, which is pure. Against eight measured equilibria, ωB97M-V's net reactions are 28 kJ/mol (109%) too favourable for the four in which HF replaces a borate's OH, and 6 (47%) off on average for the rest. Against the NBS tables (Wagman et al., J. Phys. Chem. Ref. Data 11, Suppl. 2, 1982), ωB97M-V in SMD hydrates a lone HF 14 kJ/mol (43%) too weakly, and a water 4 kJ/mol (16%) too strongly, which by itself makes the side with HF too high.", "smiles": "F + O[SiH3] >> F[SiH3] + O", "free_energy_at_25_C_kJ_per_mol": {"ωB97M-V": -32.3, "PBE0-D3(BJ)": -30.3, "r²SCAN-D4": -33.2, "LC-ωPBE-D3(BJ)": -31.3, "CCSD(T)": -32.7, "ωB97M-V in C-PCM": -29.6}, "energy_without_thermal_terms_by_ωB97M-V_kJ_per_mol": -41.3}, "other_saddles_or_held_points": {"about": "These are the structures' own B3LYP-D4 energies, with no thermal terms, above the reactants' complex. None is on the paths above.", "list": [{"between": ["the reactants' complex", "intermediate 2"], "is_a_saddle": true, "energy_kJ_per_mol": 52.5, "changing_bonds_ang": ["Si–F 1.90", "O–H 1.56", "F–H 1.48", "O–H 1.02", "O–H 1.24", "O–H 1.02", "O–H 1.18"]}]}, "starts_in_the_search": 9990, "series": ["Si–OH, with H or SiH₃ on the centre, in which what changes is the number of SiH₃ groups on the centre", "Si–OH, with H or GeH₃ on the centre, in which what changes is the number of GeH₃ groups on the centre", "SiH₃–OH with each etchant"], "structures_ang": {"the separate cluster": ["O 1.187 0.352 0.331", "Si -0.380 0.057 -0.139", "H 1.720 -0.392 0.653", "H -0.431 -0.914 -1.261", "H -1.188 -0.471 0.990", "H -0.908 1.368 -0.574"], "the reactants' complex": ["Si -0.200 -0.355 2.909", "O 0.110 0.053 1.335", "F -1.415 0.647 -2.568", "O 1.613 -1.275 -0.500", "O 0.520 -0.746 -2.864", "O -1.590 1.577 -0.013", "H 0.886 -1.273 3.322", "H -0.202 0.847 3.782", "H -1.513 -1.037 3.040", "H -0.528 0.647 0.841", "H -0.575 0.059 -2.697", "H 2.521 -0.943 -0.428", "H 1.102 -0.789 0.194", "H 0.963 -0.929 -1.981", "H 1.185 -0.294 -3.408", "H -1.539 1.300 -0.955", "H -1.337 2.513 -0.009"], "saddle 1": ["Si -0.659 0.314 -1.549", "O 0.169 1.894 -1.546", "F -1.392 -1.453 -1.402", "O 0.481 -0.514 2.091", "O -0.527 -2.301 0.810", "O 1.359 1.629 0.869", "H -1.320 0.417 -2.874", "H -1.497 0.609 -0.355", "H 0.651 -0.374 -1.447", "H -0.423 2.662 -1.562", "H -0.890 -2.006 -0.094", "H -0.173 -0.190 2.734", "H 0.806 0.298 1.573", "H 0.148 -2.979 0.637", "H -0.023 -1.391 1.416", "H 2.317 1.571 0.732", "H 0.974 1.813 -0.033"], "intermediate 1": ["Si 0.397 -1.963 -1.245", "O -0.659 -0.537 -0.655", "F 1.460 -3.284 -1.752", "O 0.452 1.839 -0.807", "O -0.667 -0.133 1.940", "O 0.326 2.129 1.662", "H 0.247 -1.520 -2.661", "H 1.476 -1.408 -0.384", "H -0.585 -2.945 -0.702", "H -0.004 0.937 -0.848", "H -1.574 -0.119 2.285", "H -0.100 1.177 1.888", "H -1.554 -0.540 -1.027", "H -0.742 -0.358 0.955", "H -0.115 2.453 -1.301", "H 0.424 2.105 0.602", "H 1.217 2.167 2.052"], "saddle 2": ["Si -1.627 -1.221 1.194", "O -0.843 0.358 0.552", "F -2.295 -2.754 1.766", "O 1.785 0.589 0.941", "O 2.129 0.566 -1.585", "O -0.266 0.426 -1.951", "H -1.445 -0.756 2.598", "H -0.540 -1.943 0.480", "H -2.905 -0.898 0.499", "H -0.584 0.431 -0.973", "H 2.121 0.583 -0.552", "H 2.105 -0.205 1.396", "H 1.016 0.540 -1.843", "H 2.505 1.410 -1.888", "H 0.787 0.495 0.894", "H -0.641 1.217 -2.372", "H -1.302 1.162 0.844"], "intermediate 2": ["Si -1.668 -1.502 1.222", "O -0.764 0.621 0.695", "F -2.311 -3.012 1.537", "O 1.902 0.697 0.978", "O 2.206 0.304 -1.716", "O -0.513 0.584 -2.069", "H -1.243 -1.096 2.575", "H -0.594 -1.851 0.275", "H -2.848 -0.810 0.671", "H -0.720 0.683 -1.110", "H 2.120 0.538 0.024", "H 2.254 -0.071 1.453", "H 1.255 0.443 -1.951", "H 2.686 1.015 -2.167", "H 0.212 0.678 0.896", "H -0.792 1.418 -2.476", "H -1.181 1.362 1.162"], "held point 1": ["Si -2.162 -0.883 0.423", "O -0.070 0.513 -1.817", "F -3.208 -1.552 1.486", "O 1.652 -1.352 -0.785", "O 2.096 0.321 1.355", "O 0.505 2.256 0.220", "H -2.858 0.269 -0.183", "H -0.975 -0.471 1.198", "H -1.842 -1.929 -0.569", "H 1.139 -2.147 -0.578", "H 1.721 -0.066 2.161", "H 1.959 -0.364 0.653", "H 0.150 0.903 -2.676", "H 1.056 1.608 0.727", "H 1.015 -0.746 -1.241", "H 0.097 1.227 -1.150", "H -0.274 2.413 0.774"], "the products' complex": ["Si 1.864 -0.738 -1.262", "O -0.735 -1.129 1.859", "F 2.488 0.330 -0.190", "O -1.197 1.877 -0.539", "O 0.392 1.381 1.660", "O -2.003 -0.749 -0.549", "H 1.240 -1.821 -0.478", "H 2.995 -1.229 -2.075", "H 0.878 -0.003 -2.078", "H -0.073 -1.828 1.744", "H 1.281 1.245 1.295", "H -2.970 -0.782 -0.499", "H -1.220 -1.091 0.997", "H 0.045 0.466 1.805", "H -0.622 2.075 -1.294", "H -0.584 1.785 0.233", "H -1.778 0.212 -0.628"]}, "run_times": ["search by a learned potential (OrbMol-v2) plus a model of solvation, 2 runs (11 to 17 atoms): 238 to 751 s each on 16 vCPUs (AMD EPYC, Intel Xeon).", "convergence of saddles, with the descents to their ends, by B3LYP-D4 in C-PCM water, in PySCF, 4 runs (17 atoms): 248 to 361 s each on 4 vCPUs (AMD EPYC, Intel Xeon).", "relaxation of the lowest candidates by B3LYP-D4 in C-PCM water, in PySCF, 9 runs (2 to 17 atoms): 12 to 376 s each on 4 vCPUs (AMD EPYC).", "vibrations by B3LYP-D4 in C-PCM water, in PySCF, 7 runs (17 atoms): 134 to 205 s each on 16 vCPUs (AMD EPYC, Intel Xeon).", "def2-TZVPD single points in PySCF, in four functionals in SMD water, and in ωB97M-V also in C-PCM and a vacuum, 13 runs (2 to 17 atoms): 11 to 269 s each on 4 vCPUs (AMD EPYC, Intel Xeon).", "search by a learned potential (OrbMol-v2) plus a model of solvation, 4 runs (2 to 6 atoms): 10 to 18 s each on 4 vCPUs (AMD EPYC).", "vibrations by B3LYP-D4 in C-PCM water, in PySCF, 5 runs (2 to 11 atoms): 7 to 113 s each on 4 vCPUs (AMD EPYC)."]}